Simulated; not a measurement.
{"material": "amorphous SiO₂/largely crystalline HfO₂ with an oxide layer of 75% Ti and 25% C", "family": "dipole layers between amorphous silica and largely crystalline hafnia", "design": {"dopant": "Ti", "codopant": "C", "share": 25}, "added_cations_1e14_per_cm2": {"C": 1.81, "Ti": 5.44}, "method": "Learned potentials made this structure. NEP89 quenched the two films, and PET-MAD relaxed them, and then, with every mass set to 25 u, melted the middle of the stack at 5000 K, held it at 3200 K for 4.5 ps, cooled it to 1400 K in 9 ps and then to 100 K, and relaxed it. r²SCAN at 500 eV (PAW, Γ point, dipole correction) then relaxed it for up to 12 steps, towards 0.12 eV/Å. Atoms tagged 0 stayed where the potentials put them, and those tagged 2 moved as one body. The undoped stacks' and crystalline oxides' values were calculated beforehand in the DFT code, with the same PAW files. A threshold shift is the vacuum step of a blank, which is the same stack with a layer of HfO₂, less this stack's. In trials with C alone, no chain of bonds joined the silica to the hafnia in 12 of 16 cells. The shift of such a cell is that of two separate faces with the oxide between them, and not of a bonded gate stack. About half of the carbon was free CO₂.", "check_against_measurements": "This method missed its check: for six elements, differences between mean shifts were 0.32 V off, where 0.25 was allowed and predicting no change gives 0.44. That supports a large change's direction, and not its size. The other quantities are unchecked. No measured shift was compared for C. Measured with Ti alone, in other stacks: about +0.25 V for 1 nm of its oxide (Maeng et al., Applied Physics Letters 96, 082905, 2010).", "limits": "There is no silicon channel, gate metal or fixed charge, and the layer was put at the interface by hand. The potentials have no explicit long-range electrostatics. PET-MAD's energies favour large dipoles more than r²SCAN's do, so it probably exaggerates differences between layers. The slab's free faces can set its gap. The melt's height is fixed by an assumed volume for each oxide, which the added thickness mostly repeats.", "note": "This is one small glass. Its step scatters from glass to glass by 0.6 to 1.2 V, depending on the layer, so only the mean of many is a prediction. A state's shares are as the DFT code divides it among the atoms, and another division would give other shares.", "zero_of_the_shifts": "The blank only adds HfO₂ to HfO₂, which should shift nothing, yet its vacuum step lies 0.26 ± 0.05 V from that of the stack with no layer, for an unknown cause. So the zero of these shifts is unsure by about that much, and those from the blank were mostly more negative than the measured ones. This layer's mean shift is negative from the blank and positive from the stack with no layer, so the calculation doesn't show which way it moves a threshold.", "threshold_shift_of_all_cells_V": {"mean": -0.143, "standard_error": 0.059, "cells": 124, "mean_from_the_stack_with_no_layer": 0.131}, "r2SCAN": {"vacuum_step_hafnia_less_silica_eV": -0.921, "slab_gap_eV": 2.956, "highest_filled_state_shares": {"Si": 0.0, "O": 0.94, "Hf": 0.04, "Ti": 0.02, "C": 0.0}, "lowest_empty_state_shares": {"Si": 0.0, "O": 0.19, "Hf": 0.03, "Ti": 0.77, "C": 0.01}, "threshold_shift_V": -0.346, "largest_force_left_eV_per_angstrom": 0.339, "dopants": {"C": {"effective_coordination_number": 2.48, "oxygen_bond_angstrom": 1.224, "share_of_its_oxygens_on_Si": 0.0, "share_of_its_oxygens_on_Hf": 0.4}, "Ti": {"effective_coordination_number": 4.58, "oxygen_bond_angstrom": 1.886, "share_of_its_oxygens_on_Si": 0.0, "share_of_its_oxygens_on_Hf": 0.83}}, "Si_O_Si_bridges": 46, "oxygens_on_one_Si": 4, "O_O_bonds": 0}, "structure_from_the_learned_potentials": {"cell_angstrom": [10.5, 10.5, 29.0], "elements": "Si O Si O O O O O O Si O O Si O O O Si O O O Si O O O Si O O O O O Si O Si Si Si Si Si Si O O O O O Si Si O O O Si O O Si O Si Si O O Si O Si O O O O Si O O O O O Si O O O O Hf O O O O Hf O O Hf O Hf Hf O O O O O Hf O Hf O Hf O Hf Hf Hf O Hf O Hf O Hf O Hf O O Hf O O Hf O Hf O O O O O O Hf Hf Hf Hf O O O O Hf O O O O O O O O O Hf O O O Ti O O C O O Ti Ti Ti O O O O O O O Ti O C Ti O O O", "tags": "110101100111101110000000111110101111000111001001001010011001101110010001122221121222121211112112111212122211222112112211121112211222222211112212111111111111111111111111", "positions_angstrom": [[8.977, 1.291, 11.285], [7.769, 1.028, 12.332], [9.562, 9.841, 6.342], [0.769, 8.241, 11.425], [8.583, 8.67, 5.734], [10.267, 2.26, 11.728], [2.362, 1.564, 11.761], [3.155, 3.699, 7.897], [9.185, 4.072, 5.637], [2.952, 5.123, 11.309], [3.595, 0.174, 9.892], [9.65, 10.338, 11.157], [8.068, 7.684, 9.387], [2.905, 9.26, 7.63], [2.943, 8.141, 9.935], [6.01, 3.139, 10.077], [2.666, 9.55, 9.174], [1.441, 1.63, 7.333], [7.373, 2.01, 5.817], [2.531, 6.176, 7.347], [7.741, 3.559, 6.268], [5.068, 5.57, 7.627], [2.299, 7.861, 5.406], [6.284, 1.317, 8.088], [3.494, 0.38, 11.517], [1.279, 2.703, 9.575], [9.473, 8.469, 9.396], [4.154, 4.177, 11.815], [6.194, 0.636, 14.378], [8.574, 0.166, 7.359], [5.947, 9.784, 15.296], [7.752, 3.458, 7.924], [2.402, 8.065, 11.463], [7.064, 2.457, 9.03], [5.703, 3.855, 11.526], [6.27, 1.3, 12.911], [7.122, 0.737, 6.832], [2.515, 6.272, 5.73], [0.587, 4.054, 7.353], [4.969, 0.754, 12.067], [6.171, 2.93, 12.778], [3.314, 5.449, 9.756], [2.121, 0.061, 5.429], [1.067, 1.28, 5.764], [7.518, 6.436, 11.3], [4.037, 5.784, 5.253], [10.129, 0.573, 5.43], [1.124, 9.974, 9.483], [3.575, 5.255, 8.181], [0.416, 9.106, 6.854], [8.169, 6.624, 12.754], [7.108, 8.424, 6.433], [6.404, 5.301, 11.514], [5.492, 5.781, 6.066], [1.964, 9.177, 6.304], [7.054, 7.915, 10.68], [6.252, 8.436, 14.402], [1.657, 3.068, 8.069], [7.347, 8.009, 7.992], [1.272, 2.652, 11.173], [8.394, 6.136, 9.92], [6.373, 9.893, 6.274], [2.776, 6.588, 12.038], [1.636, 4.193, 11.581], [10.496, 9.235, 10.374], [0.985, 2.749, 5.055], [1.237, 5.369, 5.181], [8.297, 1.86, 9.923], [6.233, 7.219, 5.8], [6.572, 4.59, 5.74], [0.334, 4.105, 5.752], [7.043, 9.669, 16.505], [2.324, 8.978, 17.701], [2.37, 8.217, 22.125], [0.607, 3.283, 23.94], [4.119, 7.103, 22.411], [5.865, 5.696, 21.926], [7.627, 1.155, 20.356], [4.196, 1.717, 20.314], [7.623, 0.476, 23.877], [5.707, 0.401, 19.836], [4.115, 3.287, 23.938], [0.614, 0.474, 23.882], [4.113, 1.852, 22.413], [5.92, 4.375, 17.91], [0.619, 7.1, 22.418], [9.309, 5.637, 19.794], [7.611, 3.286, 23.936], [7.597, 4.306, 19.882], [0.492, 1.532, 20.289], [0.518, 6.778, 20.325], [0.596, 6.204, 15.765], [9.361, 4.436, 23.513], [5.577, 6.842, 17.855], [5.919, 5.659, 19.717], [2.357, 0.44, 21.928], [7.652, 8.447, 17.936], [9.783, 7.178, 18.193], [7.616, 3.153, 18.183], [2.361, 4.435, 23.513], [2.327, 0.635, 19.627], [5.863, 2.968, 22.118], [7.263, 6.776, 14.504], [4.112, 5.727, 23.879], [0.609, 1.85, 22.411], [4.125, 8.535, 23.94], [4.115, 8.188, 18.682], [0.268, 4.207, 20.052], [5.864, 4.437, 23.507], [7.619, 8.536, 23.938], [5.87, 8.22, 22.116], [2.132, 5.09, 19.854], [3.73, 3.908, 16.705], [9.362, 5.696, 21.932], [4.292, 2.939, 18.424], [1.722, 1.149, 14.993], [9.372, 9.688, 23.509], [9.372, 8.218, 22.124], [2.501, 6.942, 18.991], [1.216, 0.949, 17.848], [9.182, 1.929, 18.525], [0.624, 8.533, 23.945], [8.888, 9.659, 18.85], [2.628, 0.101, 16.481], [0.505, 2.891, 18.374], [7.614, 1.852, 22.407], [5.872, 9.685, 23.508], [7.628, 6.927, 20.01], [3.86, 9.746, 19.904], [5.866, 0.443, 21.926], [7.61, 5.728, 23.885], [7.619, 7.103, 22.412], [4.116, 0.476, 23.881], [2.36, 2.964, 22.128], [9.368, 0.443, 21.921], [2.355, 5.692, 21.93], [9.2, 4.623, 17.903], [4.419, 9.828, 15.855], [4.146, 4.559, 19.747], [3.699, 1.03, 17.881], [0.613, 5.725, 23.89], [2.37, 9.685, 23.513], [4.562, 7.091, 20.306], [9.361, 2.97, 22.12], [8.638, 4.921, 15.202], [0.96, 8.056, 18.888], [3.349, 6.311, 16.181], [6.087, 1.853, 18.424], [0.568, 8.833, 14.538], [3.003, 9.433, 12.172], [9.975, 8.802, 14.179], [9.341, 0.563, 19.882], [2.074, 4.981, 16.129], [4.91, 5.457, 16.559], [5.857, 5.53, 15.058], [0.908, 9.496, 19.879], [6.058, 9.158, 18.913], [7.91, 3.01, 16.086], [1.444, 4.874, 17.909], [1.954, 4.058, 14.477], [9.35, 2.967, 14.382], [9.622, 5.987, 16.651], [1.668, 8.875, 14.917], [8.63, 3.603, 15.219], [0.831, 2.691, 14.717], [0.539, 3.202, 16.37], [2.357, 2.897, 19.189], [8.216, 7.212, 16.234]]}, "structure_after_r2SCAN": {"cell_angstrom": [10.5, 10.5, 29.0], "elements": "Si O Si O O O O O O Si O O Si O O O Si O O O Si O O O Si O O O O O Si O Si Si Si Si Si Si O O O O O Si Si O O O Si O O Si O Si Si O O Si O Si O O O O Si O O O O O Si O O O O Hf O O O O Hf O O Hf O Hf Hf O O O O O Hf O Hf O Hf O Hf Hf Hf O Hf O Hf O Hf O Hf O O Hf O O Hf O Hf O O O O O O Hf Hf Hf Hf O O O O Hf O O O O O O O O O Hf O O O Ti O O C O O Ti Ti Ti O O O O O O O Ti O C Ti O O O", "tags": "110101100111101110000000111110101111000111001001001010011001101110010001122221121222121211112112111212122211222112112211121112211222222211112212111111111111111111111111", "positions_angstrom": [[8.965, 1.328, 11.281], [7.788, 1.08, 12.37], [9.562, 9.841, 6.342], [0.793, 8.324, 11.392], [8.583, 8.67, 5.734], [10.244, 2.305, 11.662], [2.358, 1.551, 11.728], [3.155, 3.699, 7.897], [9.185, 4.072, 5.637], [2.951, 5.162, 11.333], [3.669, 0.206, 9.884], [9.644, 10.382, 11.128], [8.122, 7.779, 9.367], [2.905, 9.26, 7.63], [2.974, 8.192, 9.93], [6.01, 3.276, 9.999], [2.71, 9.6, 9.171], [1.441, 1.63, 7.333], [7.373, 2.01, 5.817], [2.531, 6.176, 7.347], [7.741, 3.559, 6.268], [5.068, 5.57, 7.627], [2.299, 7.861, 5.406], [6.284, 1.317, 8.088], [3.546, 0.428, 11.509], [1.318, 2.811, 9.605], [9.521, 8.573, 9.322], [4.221, 4.289, 11.78], [6.166, 1.145, 14.443], [8.574, 0.166, 7.359], [6.328, 10.372, 15.475], [7.752, 3.458, 7.924], [2.42, 8.125, 11.45], [7.042, 2.478, 9.019], [5.77, 4.031, 11.44], [6.299, 1.507, 12.884], [7.122, 0.737, 6.832], [2.515, 6.272, 5.73], [0.587, 4.054, 7.353], [4.992, 0.881, 12.088], [6.295, 3.109, 12.648], [3.224, 5.439, 9.749], [2.121, 0.061, 5.429], [1.067, 1.28, 5.764], [7.567, 6.618, 11.305], [4.037, 5.784, 5.253], [10.129, 0.573, 5.43], [1.178, 10.062, 9.484], [3.575, 5.255, 8.181], [0.416, 9.106, 6.854], [8.263, 6.937, 12.704], [7.108, 8.424, 6.433], [6.462, 5.474, 11.464], [5.492, 5.781, 6.066], [1.964, 9.177, 6.304], [7.093, 8.067, 10.625], [6.63, 9.041, 14.566], [1.657, 3.068, 8.069], [7.347, 8.009, 7.992], [1.272, 2.657, 11.197], [8.471, 6.269, 9.952], [6.373, 9.893, 6.274], [2.764, 6.642, 12.003], [1.692, 4.155, 11.769], [10.527, 9.313, 10.339], [0.985, 2.749, 5.055], [1.237, 5.369, 5.181], [8.24, 1.868, 9.934], [6.233, 7.219, 5.8], [6.572, 4.59, 5.74], [0.334, 4.105, 5.752], [7.603, 10.489, 16.465], [2.697, 10.057, 17.612], [2.92, 9.345, 22.016], [1.157, 4.412, 23.831], [4.669, 8.232, 22.302], [6.415, 6.825, 21.816], [8.186, 2.394, 20.204], [4.727, 2.795, 20.191], [8.174, 1.605, 23.767], [6.258, 1.445, 19.737], [4.665, 4.416, 23.829], [1.164, 1.603, 23.773], [4.663, 2.981, 22.304], [6.473, 5.39, 17.897], [1.169, 8.229, 22.309], [9.864, 6.684, 19.726], [8.161, 4.415, 23.826], [8.156, 5.393, 19.864], [1.041, 2.661, 20.179], [1.069, 7.87, 20.245], [1.138, 7.29, 15.599], [9.912, 5.564, 23.404], [6.133, 7.874, 17.78], [6.416, 6.756, 19.654], [2.908, 1.568, 21.819], [8.226, 9.359, 17.977], [10.332, 8.226, 18.14], [8.152, 4.127, 18.261], [2.911, 5.564, 23.404], [2.85, 1.747, 19.536], [6.413, 4.096, 22.009], [7.808, 7.475, 14.542], [4.662, 6.856, 23.77], [1.159, 2.978, 22.302], [4.676, 9.664, 23.83], [4.642, 9.306, 18.436], [0.844, 5.301, 20.002], [6.414, 5.566, 23.398], [8.169, 9.664, 23.828], [6.42, 9.348, 22.007], [2.674, 6.23, 19.747], [4.212, 5.028, 16.699], [9.912, 6.824, 21.823], [4.835, 4.006, 18.351], [2.406, 2.292, 14.866], [9.922, 10.817, 23.4], [9.923, 9.346, 22.015], [3.051, 8.091, 18.922], [1.72, 2.021, 17.729], [9.783, 2.943, 18.381], [1.174, 9.661, 23.836], [9.4, 10.703, 18.834], [3.066, 1.181, 16.445], [1.023, 4.033, 18.275], [8.165, 2.98, 22.298], [6.422, 10.814, 23.399], [8.18, 8.022, 19.859], [4.385, 10.864, 19.676], [6.417, 1.572, 21.816], [8.16, 6.857, 23.776], [8.169, 8.232, 22.303], [4.666, 1.605, 23.772], [2.91, 4.093, 22.019], [9.918, 1.571, 21.812], [2.906, 6.82, 21.82], [9.773, 5.58, 17.886], [4.923, 10.343, 16.329], [4.668, 5.648, 19.679], [4.189, 2.165, 17.686], [1.163, 6.853, 23.781], [2.921, 10.814, 23.404], [5.119, 8.214, 20.182], [9.911, 4.099, 22.01], [9.294, 5.834, 15.184], [1.48, 9.175, 18.837], [3.925, 7.417, 16.121], [6.591, 2.852, 18.299], [0.683, 9.77, 14.487], [3.059, 9.479, 12.164], [10.152, 9.467, 14.051], [9.912, 1.643, 19.779], [2.617, 6.118, 16.029], [5.445, 6.481, 16.547], [6.426, 6.252, 15.087], [1.411, 10.643, 19.821], [6.631, 10.2, 18.885], [8.522, 3.956, 16.101], [1.852, 6.112, 17.815], [2.606, 5.212, 14.371], [9.987, 3.861, 14.411], [10.267, 6.967, 16.65], [1.711, 10.105, 14.919], [9.253, 4.513, 15.237], [1.505, 3.819, 14.597], [1.259, 4.358, 16.266], [2.882, 4.036, 19.038], [8.747, 8.039, 16.276]]}, "run_times": ["melt and quench of 2 cells with the learned potential PET-MAD, 64 runs (168 atoms): 2,254 to 6,858 s each on 4 vCPUs (AMD EPYC, Intel Xeon).", "r²SCAN relaxation, 124 runs (168 atoms): 97 to 1,110 s each on 16 vCPUs (AMD EPYC, Intel Xeon).", "HSE06 single point, 4 runs (168 atoms): 434 to 783 s each on 16 vCPUs (AMD EPYC, Intel Xeon)."]}